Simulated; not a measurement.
{"formula": "La2MnInSe5", "space_group": "Cmc2_1", "property": "phonon spectrum", "method": {"name": "harmonic phonons by finite displacements in r²SCAN+rVV10", "program": "Our DFT code for the forces and phonopy 4.13 for the interpolation, with our own scripts for the force constants and sums", "known_error": "In our tests of r²SCAN, 11 of 136 crystals with a measured structure had an imaginary mode, and in 7 crystals whose lowest mode was at 20i to 73i cm⁻¹, VASP's lay within 9 cm⁻¹ of it."}, "notes": ["The force constants are from frozen waves at 6 distinct wavevectors, on a superlattice that is at least 8 Å across. The softest waves were calculated again with more k-points.", "The electrons are smeared by 0.15 eV, which weakens any anomaly that comes from the Fermi surface.", "The zone's boundary is listed only where a wave doubles the cell.", "The k-points can move a metal's low modes far: in our tests a denser mesh raised one by half in one metal, and made a large imaginary one real in another.", "The dispersion's lines are in the reciprocal axes of the conventional cell, and run from Γ up to the wave that doubles the primitive cell. A point with * is interpolated, which is least sure for the lowest branches, and can make a real mode imaginary. On a superlattice under 10 Å across, a low mode with * can be off by half or more, as one was in our test of HfVGe.", "A negative frequency is an imaginary one.", "Wavevectors q are in the reciprocal axes of the conventional cell. After ≡ comes the shortest equivalent one.", "The remaining notes are on the crystal's structure and ground state.", "r²SCAN+rVV10 can give a metal moments that are too large, or that the real one lacks, and can choose the wrong order."], "caution": "Some of these results are doubtful; see the notes after them.", "structure": {"cell": {"a": 4.166, "b": 17.356, "c": 12.508}, "sites": [["La", "4a", 0, 0.1182, 0], ["La", "4a", 0, 0.1235, 0.354], ["Mn", "4a", 0, 0.4304, 0.1097], ["In", "4a", 0, 0.1845, 0.689], ["Se", "4a", 0, 0.0054, 0.682], ["Se", "4a", 0, 0.3022, 0.0065], ["Se", "4a", 0, 0.305, 0.3416], ["Se", "4a", 0, 0.3392, 0.6753], ["Se", "4a", 0, 0.4983, 0.9282]], "relaxed_in": "r²SCAN+rVV10", "starting_structure": "a calculated one from the Alexandria database"}, "values": {"has_imaginary_modes": true, "most_imaginary_frequency_cm-1": -36, "most_imaginary_at": "Γ", "highest_frequency_cm-1": 224, "optical_frequencies_at_gamma_cm-1": [-36, 11, 36, 48, 52, 60, 63, 65, 69, 72, 75, 80, 81, 84, 87, 91, 94, 100, 101, 104, 110, 113, 120, 120, 121, 122, 123, 126, 129, 133, 134, 134, 135, 139, 139, 142, 145, 145, 154, 162, 167, 172, 173, 176, 183, 193, 197, 208, 209, 214, 224], "frequencies_at_zone_boundary_cm-1": {"q = (1, 0, 0) ≡ (0, 1, 0)": [-36, -33, 31, 36, 45, 48, 49, 52, 61, 62, 67, 69, 71, 73, 73, 76, 78, 88, 90, 92, 101, 103, 104, 110, 111, 112, 112, 119, 120, 126, 128, 128, 128, 130, 133, 136, 136, 137, 140, 141, 150, 156, 160, 175, 178, 179, 182, 188, 196, 197, 209, 209, 223, 223], "q = (1, 0, 1/2) ≡ (0, 1, 1/2)": [-33, -33, 37, 37, 48, 48, 51, 51, 59, 59, 68, 68, 73, 73, 77, 77, 83, 83, 92, 92, 94, 94, 109, 109, 112, 112, 118, 118, 122, 122, 127, 127, 129, 129, 136, 136, 139, 139, 141, 141, 152, 152, 167, 167, 179, 179, 186, 186, 195, 195, 209, 209, 223, 223], "q = (0, 0, 1/2)": [-24, -24, 23, 23, 33, 33, 44, 44, 60, 60, 62, 62, 75, 75, 82, 82, 83, 83, 89, 89, 103, 103, 107, 107, 120, 120, 121, 121, 124, 124, 128, 128, 132, 132, 138, 138, 138, 138, 142, 142, 155, 155, 163, 163, 172, 172, 181, 181, 194, 194, 209, 209, 220, 220], "q = (1/2, 1/2, 1/2)": [29, 29, 49, 49, 55, 55, 61, 61, 69, 69, 75, 75, 78, 78, 84, 84, 89, 89, 92, 92, 105, 105, 113, 113, 115, 115, 120, 120, 129, 129, 133, 133, 140, 140, 142, 142, 145, 145, 149, 149, 153, 153, 155, 155, 168, 168, 176, 176, 190, 190, 214, 214, 216, 216], "q = (1/2, 1/2, 0)": [30, 36, 48, 52, 54, 55, 60, 64, 65, 70, 73, 77, 78, 79, 83, 84, 88, 89, 90, 94, 100, 109, 111, 116, 117, 119, 119, 122, 127, 131, 133, 134, 136, 136, 140, 143, 144, 148, 150, 151, 151, 154, 154, 157, 168, 169, 176, 176, 187, 193, 213, 214, 215, 217]}, "dispersion_cm-1": {"(ζ, 0, 0)": {"ζ = 0": [-36, 0, 0, 0, 11, 36, 48, 52, 60, 63, 65, 69, 72, 75, 80, 81, 84, 87, 91, 94, 100, 101, 104, 110, 113, 119, 120, 121, 122, 123, 126, 129, 133, 134, 134, 135, 139, 139, 142, 145, 145, 154, 162, 167, 172, 173, 176, 183, 193, 197, 208, 209, 214, 224], "ζ = 1/2*": [32, 35, 45, 54, 55, 56, 59, 61, 65, 73, 74, 76, 77, 80, 82, 84, 89, 90, 90, 96, 99, 109, 112, 113, 118, 120, 120, 121, 127, 130, 132, 134, 136, 138, 141, 143, 144, 148, 150, 150, 152, 153, 155, 157, 167, 169, 177, 177, 187, 193, 214, 214, 215, 217], "ζ = 1": [-36, -33, 31, 36, 45, 48, 49, 52, 61, 62, 67, 69, 71, 73, 73, 76, 78, 88, 90, 92, 101, 103, 104, 110, 111, 112, 112, 119, 120, 126, 128, 128, 128, 130, 133, 136, 136, 137, 140, 141, 150, 156, 160, 175, 178, 179, 182, 188, 196, 197, 209, 209, 223, 223]}, "(0, ζ, 0)": {"ζ = 0": [-36, 0, 0, 0, 11, 36, 48, 52, 60, 63, 65, 69, 72, 75, 80, 81, 84, 87, 91, 94, 100, 101, 104, 110, 113, 119, 120, 121, 122, 123, 126, 129, 133, 134, 134, 135, 139, 139, 142, 145, 145, 154, 162, 167, 172, 173, 176, 183, 193, 197, 208, 209, 214, 224], "ζ = 1/2*": [-36, -27, 17, 34, 38, 41, 51, 52, 56, 58, 63, 65, 74, 74, 80, 81, 85, 87, 88, 91, 98, 104, 106, 111, 112, 113, 118, 119, 123, 124, 128, 129, 130, 132, 133, 136, 136, 140, 140, 146, 149, 155, 159, 172, 173, 175, 180, 188, 194, 196, 209, 209, 218, 224], "ζ = 1": [-36, -33, 31, 36, 45, 48, 49, 52, 61, 62, 67, 69, 71, 73, 73, 76, 78, 88, 90, 92, 101, 103, 104, 110, 111, 112, 112, 119, 120, 126, 128, 128, 128, 130, 133, 136, 136, 137, 140, 141, 150, 156, 160, 175, 178, 179, 182, 188, 196, 197, 209, 209, 223, 223]}, "(0, 0, ζ)": {"ζ = 0": [-36, 0, 0, 0, 11, 36, 48, 52, 60, 63, 65, 69, 72, 75, 80, 81, 84, 87, 91, 94, 100, 101, 104, 110, 113, 119, 120, 121, 122, 123, 126, 129, 133, 134, 134, 135, 139, 139, 142, 145, 145, 154, 162, 167, 172, 173, 176, 183, 193, 197, 208, 209, 214, 224], "ζ = 1/4*": [-33, -9, 12, 17, 22, 35, 47, 49, 58, 61, 64, 67, 73, 78, 79, 80, 84, 85, 91, 91, 100, 104, 105, 109, 115, 121, 121, 122, 122, 125, 127, 129, 132, 134, 135, 136, 138, 139, 142, 143, 149, 156, 162, 166, 172, 173, 178, 183, 193, 196, 209, 209, 216, 223], "ζ = 1/2": [-24, -24, 23, 23, 33, 33, 44, 44, 60, 60, 62, 62, 75, 75, 82, 82, 83, 83, 89, 89, 103, 103, 107, 107, 120, 120, 121, 121, 124, 124, 128, 128, 132, 132, 138, 138, 138, 138, 142, 142, 155, 155, 163, 163, 172, 172, 181, 181, 194, 194, 209, 209, 220, 220]}}, "density_of_states": {"bin_width_cm-1": 20, "percent_of_modes": [0, 4, 7, 13, 12, 13, 16, 13, 8, 5, 7, 1], "percent_imaginary": 1.1}, "mean_frequency_cm-1": null, "zero_point_energy_meV_per_atom": null, "vibrational_entropy_J_per_K_mol_atoms": null, "isochoric_heat_capacity_J_per_K_mol_atoms": null}, "ground_state": {"method": "r²SCAN+rVV10", "program": "our DFT code", "energy_above_hull_meV_per_atom": 75, "magnetic_order": "antiferromagnetic"}, "notes_on_the_results": {"notes": ["There are imaginary modes at 4 of the 6 wavevectors that were calculated. The lowest calculated mode is 36i cm⁻¹ at Γ. It has 56% of its kinetic energy on Se and 39% on Mn, and moves the atoms mostly along a. Mn moves furthest. So in r²SCAN the crystal would distort at 0 K, but that functional can invent such a mode in a magnetic metal. In our test it gave a stable ferromagnet (hcp Co) a mode of about 250i cm⁻¹ in two codes, where PBEsol has a real one at 266 cm⁻¹.", "The sums over the modes don't count as values, since they need every mode to be real. With every imaginary mode, which is 1.1% of all, taken as a real one of the same size, the sums over the zone give a mean frequency of 118 cm⁻¹, a zero-point energy of 22.0 meV per atom, and at 298 K an entropy of 42.2 and a heat capacity of 24.2 J/(K·mol of atoms). The lowest gap in the spectrum runs from 197 to 208 cm⁻¹.", "It's calculated as a metal, without LO–TO splitting, so if the real crystal has a gap, the top of each band of modes may be too low.", "The forces are those of its calculated antiferromagnetic order at 0 K.", "The remaining notes are on the crystal's structure and ground state.", "The ground state's bands, in r²SCAN+rVV10, touch or overlap only slightly, and that functional can close a real gap."]}, "run_times": {"this_property": ["Our DFT code, r²SCAN+rVV10 single point, 236 runs (spin-polarised): from 68 s (36 atoms, 64 k-points) to 20 min (72 atoms, 32 k-points) on 16 vCPUs, summing to 29 h.", "phonopy, phonon spectrum and thermal properties from given force constants (18 atoms): 2 s on 4 vCPUs (AMD EPYC).", "phonopy, phonon density of states from given force constants (18 atoms): 1 s on 4 vCPUs (AMD EPYC).", "phonopy, phonon dispersion from given force constants (18 atoms): 2 s on 4 vCPUs (AMD EPYC).", "Together these used 472 vCPU-hours."]}}